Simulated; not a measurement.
{"formula": "Ni3AgN", "space_group": "Pm-3m", "property": "relaxed structure and formation energy", "method": {"name": "r²SCAN", "program": "dft", "known_error": "On magnetic metals in our tests, it missed measured formation enthalpies by 0.08 eV per atom and volumes by 2% on average. Its competing phases and elements may have used any of our builds. Put on one zero, their energies agreed within 0.13 meV per atom in nine of ten, but about one magnetic run in fifty ended in another state."}, "notes": ["A learned potential took the relaxation's first steps, and DFT finished it. No distortion of lower symmetry was looked for, except any that an order of spins or orbitals brings, so the crystal may be unstable against one.", "The hull is built from a list of measured and predicted phases of these elements, in the same method. Most of those were relaxed by a learned potential and then loosely by DFT, which in a few left the potential's cell as it was.", "In our tests the cohesive energies of 22 transition metals missed by 0.4 eV per atom on average, and a compound carries its elements' errors in proportion.", "The states at the Fermi level are averaged over about 0.1 eV.", "The formation energy is relative to ferromagnetic fcc Ni, fcc Ag and N₂ molecules.", "Our list of phases has no other structure of this formula, so none was compared."], "caution": "Some of these results are doubtful; see the notes after them.", "structure": {"cell": {"a": 3.792}, "sites": [["Ni", "3c", 0, 0.5, 0.5], ["Ag", "1a", 0, 0, 0], ["N", "1b", 0.5, 0.5, 0.5]], "relaxed_in": "r²SCAN", "before_relaxation": {"source": "a calculated one, made by putting other elements into a structure from the Materials Project or the Crystallography Open Database and relaxing it with the learned potential PET-OMat", "space_group": "Pm-3m", "cell": {"a": 3.818}, "sites": [["Ni", "3c", 0, 0.5, 0.5], ["Ag", "1a", 0, 0, 0], ["N", "1b", 0.5, 0.5, 0.5]]}}, "values": {"formation_energy_eV_per_atom": 0.006, "energy_above_hull_meV_per_atom": 9, "cohesive_energy_eV_per_atom": 4.32, "band_gap_eV": 0.0, "states_at_fermi_level_per_eV_per_atom": 0.64, "unenhanced_sommerfeld_coefficient_mJ_per_K2_per_mol_of_atoms": 1.52, "density_g_per_cm3": 9.07, "volume_Å3_per_atom": 10.91, "magnetic_order": "ferromagnetic", "kind_of_order_is_decided_in_this_method": true, "net_moment_μB_per_formula_unit": 1.24, "dimensions_of_bonding": 3, "is_polar": false, "nearest_neighbours_Å": {"Ni–N": 1.9, "Ni–Ag": 2.68}, "neighbours": {"Ni": "2 N at 1.90 Å (180° apart), 8 Ni at 2.68 Å and 4 Ag at 2.68 Å", "Ag": "12 Ni at 2.68 Å [cuboctahedron]", "N": "6 Ni at 1.90 Å [NNi₆ octahedron]"}, "shortest_distances_of_other_pairs_Å": {"Ag–Ag": 3.79}, "lowest_mixture_of_other_formulas": [{"formula": "Ni", "share_of_atoms": 0.6}, {"formula": "N2", "space_group": "Pa-3", "share_of_atoms": 0.2, "formation_energy_eV_per_atom": -0.016, "structure_is_from": "the Materials Project"}, {"formula": "Ag", "share_of_atoms": 0.2}], "energy_above_that_mixture_meV_per_atom": 9}, "notes_on_the_results": {"notes": ["The relaxed crystal is itself among the listed phases, one built by analogy with a form of Ni₃CuN.", "DFT often gives a metal weak moments that the real one lacks, so this one's may not be real."]}, "run_times": {"relaxation_and_ground_state": ["r²SCAN single point, 9 runs (5 atoms): from 5 s (1,024 k-points, spin-polarised, light settings) to 13 s (9×9×9 k-mesh, spin-polarised, light settings) on 4 vCPUs (AMD EPYC), summing to 71 s.", "r²SCAN relaxation (5 atoms, 686 k-points, spin-polarised, 4 steps): 9 s on 4 vCPUs (AMD EPYC).", "r²SCAN single point, 4 runs (10 atoms, spin-polarised, light settings): from 33 s (7×7×7 k-mesh) to 2.1 min (432 k-points) on 4 vCPUs (AMD EPYC), summing to 4.9 min.", "r²SCAN single point (20 atoms, 256 k-points, spin-polarised, light settings): 32 s on 16 vCPUs (AMD EPYC).", "r²SCAN single point with band energies (5 atoms, 1,458 k-points, bands at 140 k-points, spin-polarised): 15 s on 4 vCPUs (AMD EPYC).", "Together these used 35 vCPU-minutes."]}}